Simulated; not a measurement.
{"formula": "ZrAu4", "space_group": "Pnma", "property": "vacancy", "of": {"defect": "Zr vacancy", "charge": 0}, "method": {"name": "r²SCAN supercell, relaxed in a fixed cell", "program": "dft", "known_error": "In 25 pure metals the vacancy's energy was 0.3 eV from the measured one on average and up to 1.1 eV off; no alloy or metallic compound was checked, and of magnetic compounds only two oxides, whose O vacancies were 0.3 and 0.9 eV too high."}, "notes": ["It is in a supercell of 80 atoms that repeats every 10.1 Å.", "In the compound the chemical potential of Zr is at most its element's, and wherever it is lower, the vacancy costs less by as much.", "The values leave out spin–orbit coupling."], "caution": "Some of these results are doubtful; see the notes after them.", "values": {"formation_energy_with_its_atom_put_in_its_element_eV": 3.06, "the_same_with_no_atom_moved_eV": 3.2, "element_as": "ω-Zr (space group P6/mmm, lower in r²SCAN than its usual form)", "change_of_net_moment_muB": 0.0}, "structure": {"cell": {"a": 5.073, "b": 4.926, "c": 14.461}, "sites": [["Zr", "4c", 0.1563, 0.25, 0.0982], ["Au", "4c", 0.1564, 0.25, 0.2985], ["Au", "4c", 0.1611, 0.25, 0.4996], ["Au", "4c", 0.1607, 0.25, 0.8991], ["Au", "4c", 0.1769, 0.25, 0.6965]], "relaxed_in": "r²SCAN", "starting_structure": "a calculated one from the Materials Project"}, "ground_state": {"method": "r²SCAN", "program": "dft", "energy_above_hull_meV_per_atom": 0, "magnetic_order": "none"}, "notes_on_the_results": {"notes": ["The energy with no atom moved is rough, since it adds the gain by relaxing as found on the relaxation's coarser k-points.", "Relaxing moves the nearest atoms: 12 Au by 0.05 Å inwards on average.", "The final run's finer k-points raised the vacancy's energy by 0.12 eV, which is included. A learned potential (PET-OMat) gave DFT its first guess, and found no other low minimum by pushing the atoms around this vacancy."]}, "run_times": {"this_property": ["The learned potential PET-OMat, relaxations of a supercell with a vacancy (79 atoms, 1 defect position): 25 s on 16 vCPUs (Intel Xeon).", "r²SCAN relaxation in a fixed cell, 2 runs (18 k-points, 4 steps): 2.5 min (80 atoms) and 3.0 min (79 atoms) on 16 vCPUs (Intel Xeon).", "r²SCAN single point, 5 runs: from 40 s (20 atoms, 384 k-points) to 5.9 min (79 atoms, 96 k-points) on 16 vCPUs (Intel Xeon), summing to 15 min.", "r²SCAN single point (20 atoms, 72 k-points): 29 s on 4 vCPUs (Intel Xeon).", "Together these used 5.5 vCPU-hours.", "Its runs, timed or not, include those on the perfect crystal, but not any shared ones behind its element's energy."]}}